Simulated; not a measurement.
{"formula": "Cs4HBrCl2", "space_group": "P2/m", "property": "refractive index and optical absorption", "method": {"name": "r²SCAN+rVV10 by independent particles, moved to HSE06's gap, without excitons, local fields, phonons or spin–orbit coupling", "program": "dft", "known_error": "In our tests on 54 crystals with direct gaps over 1.2 eV, it missed the refractive index measured below the gap by 3% on average, while Abbe numbers were about a quarter too high, and absorption near the edge was often only half the measured."}, "notes": ["The onsets rest on HSE06's gap, which is too narrow in such halides, and leave out excitons, which lower a real edge and so take back part of that error. In our tests on five, that gap lay from 1.5 eV under the measured edge of absorption to 0.3 above it.", "Coordinates of k are in the reciprocal axes of the conventional cell.", "The remaining notes are on the crystal's structure and ground state.", "The gap in r²SCAN+rVV10 is typically 20 to 30% too narrow, by our tests."], "values": {"refractive_index_at_long_wavelengths": 1.6, "electronic_permittivity": 2.57, "refractive_index_at_589_nm": 1.63, "birefringence_at_long_wavelengths": 0.002, "birefringence_at_589_nm": 0.002, "abbe_number": 32, "onset_of_direct_absorption_at_1_per_μm_eV": 4.54, "onset_above_band_gap_eV": 0.24, "onset_of_direct_absorption_at_10_per_μm_eV": 4.75, "direct_absorption_at_589_nm_per_μm": 0, "efficiency_of_an_ideal_solar_cell_0.5_μm_thick_by_direct_absorption_percent": 0.0}, "structure": {"cell": {"a": 8.462, "b": 4.887, "c": 8.476, "beta": 109.42}, "sites": [["Cs", "2m", 0.2514, 0, 0.7655], ["Cs", "2n", 0.2434, 0.5, 0.2353], ["H", "1a", 0, 0, 0], ["Br", "1f", 0, 0.5, 0.5], ["Cl", "1e", 0.5, 0.5, 0], ["Cl", "1g", 0.5, 0, 0.5]], "relaxed_in": "r²SCAN+rVV10", "starting_structure": "a calculated one from the Alexandria database"}, "ground_state": {"method": "r²SCAN+rVV10", "program": "dft", "energy_above_hull_meV_per_atom": 52, "magnetic_order": "none"}, "notes_on_the_results": {"notes": ["Every transition is moved up by 0.78 eV, which makes the least direct gap 4.38 eV, as in HSE06. The band gap in HSE06 is 4.30 eV, and without phonons nothing is absorbed between the two.", "The transition across r²SCAN+rVV10's least direct gap, at the zone-boundary point k = (0.5, 0.5, −0.5), is forbidden or nearly so: its Kane energy 2|p|²/m is under 0.01 eV. The first transition at that point whose mean Kane energy is 1 eV or more lies 2.07 eV higher.", "The polarisations' onsets lie close together: their spread, from where one reaches 1 per μm to where all do, is 0.07 eV.", "Up to 11 eV, the mean ε₂, smoothed by 0.1 eV, has peaks of 1.1 at 4.9 eV, 2.0 at 7.5 eV, 2.0 at 8.2 eV and 2.8 at 9.6 eV."]}, "run_times": {"this_property": ["HSE06 single point with band energies (8 atoms, 16 k-points, bands at 1 k-point): 8 s on 16 vCPUs (Intel Xeon).", "r²SCAN+rVV10 single point with independent-particle optics (8 atoms, 54 k-points, 85 bands, k·p interpolation between the k-points): 49 s on 4 vCPUs (Intel Xeon).", "r²SCAN+rVV10 single point with independent-particle optics (8 atoms, 54 k-points, 1 k-point for the optics, 26 empty bands): 14 s on 4 vCPUs (AMD EPYC).", "Together these used 6.3 vCPU-minutes."]}}